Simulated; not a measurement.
{"material": "Ca₀.₅Pb₀.₅HfO₃/PbHf₀.₂₅Ti₀.₇₅O₃ on KNbO₃(001)", "family": "junctions of perovskite oxides", "design": {"substrate": "KNbO3", "face": "001", "first": "Ca0.5Pb0.5HfO3", "second": "PbHf0.25Ti0.75O3"}, "junction": "Ca₀.₅Pb₀.₅HfO₃/PbHf₀.₂₅Ti₀.₇₅O₃ on KNbO₃(001)", "structure": "perovskite", "substrate": "KNbO₃", "face": "(001)", "method": {"program": "dft", "version": "0.2.0 for most permittivities and relaxations of superlattices", "settings": "PAW at 520 eV. Each layer is relaxed in r²SCAN as a strained bulk crystal. Its band edges are those of a dielectric-dependent hybrid, which is PBE0 with its share of exact exchange set once to the inverse of the layer's electronic permittivity in r²SCAN. r²SCAN adds the shifts from a finer k-mesh and from spin–orbit coupling. The potentials at the atoms of an r²SCAN superlattice line up the two layers, whose middles are held while the interfaces relax, and the barriers are the mean of its two interfaces'."}, "check_against_measurements": {"summary": "The barrier for holes was compared with five measured junctions (Schafranek et al., 2011; Treske et al., 2015; Baniecki et al., 2017; Kim et al., 2019; Hoffmann et al., 2026), which are too few for a verdict. Two of the five are photoemission values that their authors think 0.3 and 0.4 eV too small, and two more junctions were left out since laboratories disagree. Its mean error was 0.58 eV in a value, more than the measured values' mean size of 0.34 eV, and 0.43 eV in a change between two junctions, which beats predicting no change (0.73 eV) only through one of the five. Two barriers calculated as 1.1 eV were measured as 0.16 and 0.30 eV, and one calculated as −0.54 eV as 0.15 eV. HSE06, which hadn't been chosen beforehand, did better on the same five, with 0.37 eV in a value and 0.16 eV in a change. The barrier for electrons did worse than predicting no change, with a mean error of 1.2 eV on six junctions, whose values were derived from valence offsets and gaps, or from tunnelling fits that their authors call underestimates (Kim et al., 2017 and 2019; Cho et al., 2021). Alloys and the gaps are unchecked.", "properties": {"barrier for holes": {"bar": "missed, with too few cases, an error in a change of 0.43 eV, against a bar of 0.35 and 0.73 for predicting no change, and an error in a value of 0.58 eV, against a bar of 0.17", "least_change_taken_as_resolved": "0.75 eV"}}, "failed": {"barrier for electrons": "an error in a change of 0.83 eV, against a bar of 0.13 and 0.27 for predicting no change"}}, "warnings": "An alloy is one small ordered cell, the interfaces are undoped, and the atoms don't vibrate. Whether a layer could be grown, or would relax its strain, separate or take another structure, is untested. Each bulk layer keeps a centre of inversion, so a ferroelectric is calculated unpolarised. The superlattice's free planes can polarise. In five junctions with a titanate, barring their moves in the plane changed the r²SCAN line-up by up to 0.05 eV. Relaxed in the DFT code's r²SCAN, eleven alloys' lattice constants lay from 0.1% below to 0.8% above the interpolated ones, so an alloy's strains can be out by that much. Two B cations in equal amounts are in rock-salt order, whose gap may be far from a random alloy's. The layers share an AO plane at one interface and a BO₂ plane at the other, and the barriers are the mean of the two. Those planes leave no charge even where the cations' valences differ, so any electron gas is left out.", "definitions": "The barrier for electrons is the second layer's conduction edge less the first's, and that for holes is the first's valence edge less the second's. Of the four methods, the last is the result, and the only one that the check against measurements speaks of. The substrate only sets the lattice in the plane. Strain is positive under tension, against a lattice that in an alloy is interpolated linearly between calculated ones.", "barriers_from_the_first_layer_into_the_second_eV": {"r²SCAN": {"electrons": -2.284, "holes": 0.328}, "HSE06": {"electrons": -2.035, "holes": 0.316}, "dielectric-dependent hybrid": {"electrons": -2.264, "holes": 0.044}, "that hybrid with spin–orbit coupling": {"electrons": -1.906, "holes": 0.059}}, "calculated_alignment": "between straddling and staggered, as one barrier is under 0.1 eV", "layers": [{"material": "Ca₀.₅Pb₀.₅HfO₃", "is_an_ordered_model_of_an_alloy": true, "strains_along_the_cell_vectors_in_the_plane_percent": [-1.31, -1.31], "principal_strains_in_the_plane_percent": [-1.31, -1.31], "strain_along_the_growth_percent": 1.1, "mean_bonds_A": {"Hf–O": 2.077}, "mean_B_O_B_angles_degrees": {"in the plane": 151.0, "across the plane": 153.7}, "electronic_permittivity_r2scan": 4.86, "share_of_exact_exchange": 0.206, "orbitals_of_the_edges_r2scan": {"valence": {"O 2p": 0.734, "Pb 6s": 0.256}, "conduction": {"O 2s": 0.117, "O 2p": 0.118, "Hf 5s": 0.006, "Hf 6s": 0.02, "Hf 5d": 0.115, "Ca 4s": 0.078, "Pb 6p": 0.539}}, "gap_eV": {"r²SCAN": 3.763, "HSE06": 4.359, "dielectric-dependent hybrid": 4.741, "that hybrid with spin–orbit coupling": 4.343}, "structure_before_relaxing_A": {"symbols": ["O", "O", "O", "O", "O", "O", "O", "O", "O", "O", "O", "O", "Hf", "Hf", "Hf", "Hf", "Ca", "Pb", "Ca", "Pb"], "cell": [[5.652, 0.0, 0.0], [0.0, 5.652, 0.0], [0.0, 0.0, 8.16432]], "positions": [[1.2717, 1.5543, -0.204088], [4.0977, 1.2717, 0.204088], [1.5543, 4.3803, -0.204088], [4.3803, 4.0977, 0.204088], [0.282628, 0.0, 2.04108], [2.543372, 2.826, 2.04108], [1.2717, 1.5543, 4.286248], [4.0977, 1.2717, 3.878072], [1.5543, 4.3803, 4.286248], [4.3803, 4.0977, 3.878072], [-0.282628, 0.0, 6.12324], [3.108628, 2.826, 6.12324], [0.0, 0.0, 0.0], [2.826, 2.826, 0.0], [0.0, 0.0, 4.08216], [2.826, 2.826, 4.08216], [2.826, 0.0, 2.04108], [0.0, 2.826, 2.04108], [2.826, 0.0, 6.12324], [0.0, 2.826, 6.12324]]}, "structure_after_relaxing_A": {"symbols": ["O", "O", "O", "O", "O", "O", "O", "O", "O", "O", "O", "O", "Hf", "Hf", "Hf", "Hf", "Ca", "Pb", "Ca", "Pb"], "cell": [[5.652, 0.0, 0.0], [0.0, 5.652, 0.0], [0.0, 0.0, 8.188833]], "positions": [[1.168712, 1.656455, 7.885119], [3.936876, 1.114973, 0.387769], [1.715124, 4.537027, 7.801064], [4.483288, 3.995545, 0.303713], [0.503483, -0.008101, 2.047208], [2.436272, 3.056009, 2.047208], [1.168712, 1.656455, 4.39813], [3.936876, 1.114973, 3.706648], [1.715124, 4.537027, 4.482185], [4.483288, 3.995545, 3.790703], [5.148517, 0.008101, 6.141625], [3.215728, 2.595991, 6.141625], [-0.0, 0.0, -0.0], [2.826, 2.826, -0.0], [-0.0, 0.0, 4.094416], [2.826, 2.826, 4.094416], [2.854123, -0.203062, 2.047208], [-0.032213, 2.698117, 2.047208], [2.797877, 0.203062, 6.141625], [0.032213, 2.953883, 6.141625]]}}, {"material": "PbHf₀.₂₅Ti₀.₇₅O₃", "is_an_ordered_model_of_an_alloy": true, "strains_along_the_cell_vectors_in_the_plane_percent": [0.44, 0.44], "principal_strains_in_the_plane_percent": [0.44, 0.44], "strain_along_the_growth_percent": -0.14, "mean_bonds_A": {"Hf–O": 2.071, "Ti–O": 1.982}, "mean_B_O_B_angles_degrees": {"in the plane": 168.6, "across the plane": 169.5}, "electronic_permittivity_r2scan": 7.09, "share_of_exact_exchange": 0.141, "orbitals_of_the_edges_r2scan": {"valence": {"O 2p": 0.749, "Pb 6s": 0.247}, "conduction": {"Ti 3d": 0.997}}, "gap_eV": {"r²SCAN": 1.807, "HSE06": 2.64, "dielectric-dependent hybrid": 2.521, "that hybrid with spin–orbit coupling": 2.497}, "structure_before_relaxing_A": {"symbols": ["O", "O", "O", "O", "O", "O", "O", "O", "O", "O", "O", "O", "Hf", "Ti", "Ti", "Ti", "Pb", "Pb", "Pb", "Pb"], "cell": [[5.652, 0.0, 0.0], [0.0, 5.652, 0.0], [0.0, 0.0, 7.935864]], "positions": [[1.2717, 1.5543, -0.198416], [4.0977, 1.2717, 0.198416], [1.5543, 4.3803, -0.198416], [4.3803, 4.0977, 0.198416], [0.282572, 0.0, 1.983966], [2.543428, 2.826, 1.983966], [1.2717, 1.5543, 4.166348], [4.0977, 1.2717, 3.769516], [1.5543, 4.3803, 4.166348], [4.3803, 4.0977, 3.769516], [-0.282572, 0.0, 5.951898], [3.108572, 2.826, 5.951898], [0.0, 0.0, 0.0], [2.826, 2.826, 0.0], [0.0, 0.0, 3.967932], [2.826, 2.826, 3.967932], [2.826, 0.0, 1.983966], [0.0, 2.826, 1.983966], [2.826, 0.0, 5.951898], [0.0, 2.826, 5.951898]]}, "structure_after_relaxing_A": {"symbols": ["O", "O", "O", "O", "O", "O", "O", "O", "O", "O", "O", "O", "Hf", "Ti", "Ti", "Ti", "Pb", "Pb", "Pb", "Pb"], "cell": [[5.652, 0.0, 0.0], [0.0, 5.652, 0.0], [-0.001057, -0.024818, 7.946216]], "positions": [[1.287419, 1.596363, 7.817509], [4.02957, 1.287079, 0.132981], [1.621373, 4.340103, 7.813235], [4.363524, 4.030818, 0.128707], [0.185825, -0.016618, 2.055087], [2.648322, 2.83439, 2.008182], [1.433764, 1.380988, 4.093921], [4.258903, 1.423764, 3.841493], [1.39204, 4.203417, 4.104723], [4.217179, 4.246194, 3.852295], [5.465118, -0.0082, 5.891129], [3.002621, 2.792791, 5.938034], [0.0, 0.0, 0.0], [2.826, 2.826, -0.0], [-0.000528, -0.012409, 3.973108], [2.825472, 2.813591, 3.973108], [2.826622, -0.019943, 2.044431], [-5.9e-05, 2.819435, 2.046396], [2.824321, -0.004876, 5.901785], [-0.000998, 2.807746, 5.89982]]}}], "superlattice": {"thicknesses_A": {"Ca₀.₅Pb₀.₅HfO₃": 22.5, "PbHf₀.₂₅Ti₀.₇₅O₃": 25.8}, "atoms_held": [1, 3, 6, 8, 11, 14, 17, 20, 23, 26, 29, 31, 34, 36, 39, 42, 45, 48, 51, 53, 56, 59, 63, 66, 70, 73, 76, 79, 82, 85, 89, 92, 95, 98, 102, 105, 108, 111, 115, 118], "structure_before_relaxing_A": {"symbols": ["O", "O", "O", "O", "O", "O", "O", "O", "O", "O", "O", "O", "O", "O", "O", "O", "O", "O", "O", "O", "O", "O", "O", "O", "O", "O", "O", "O", "O", "O", "O", "O", "O", "Hf", "Hf", "Hf", "Hf", "Hf", "Hf", "Hf", "Hf", "Hf", "Hf", "Hf", "Ca", "Ca", "Ca", "Pb", "Pb", "Pb", "Ca", "Ca", "Pb", "Pb", "Pb", "O", "O", "O", "O", "O", "O", "O", "O", "O", "O", "O", "O", "O", "O", "O", "O", "O", "O", "O", "O", "O", "O", "O", "O", "O", "O", "O", "O", "O", "O", "O", "O", "O", "O", "O", "O", "O", "O", "O", "Hf", "Hf", "Hf", "Ti", "Ti", "Ti", "Ti", "Ti", "Ti", "Ti", "Ti", "Ti", "Ti", "Pb", "Pb", "Pb", "Pb", "Pb", "Pb", "Pb", "Pb", "Pb", "Pb", "Pb", "Pb", "Pb"], "cell": [[5.652, 0.0, 0.0], [0.0, 5.652, 0.0], [-0.003435, -0.080658, 48.344493]], "positions": [[1.165277, 1.575796, 48.040779], [1.168712, 1.656455, 7.885119], [1.168712, 1.656455, 16.073952], [3.936876, 1.114973, 8.576602], [3.936876, 1.114973, 16.765435], [1.711689, 4.456369, 47.956724], [1.715124, 4.537027, 7.801064], [1.715124, 4.537027, 15.989897], [4.483288, 3.995545, 8.492546], [4.483288, 3.995545, 16.681379], [0.503483, 5.643899, 2.047208], [0.503483, -0.008101, 10.236041], [0.503483, -0.008101, 18.424874], [2.436272, 3.056009, 2.047208], [2.436272, 3.056009, 10.236041], [2.436272, 3.056009, 18.424874], [1.168712, 1.656455, 4.39813], [1.168712, 1.656455, 12.586963], [1.168712, 1.656455, 20.775796], [3.936876, 1.114973, 3.706648], [3.936876, 1.114973, 11.895481], [3.936876, 1.114973, 20.084314], [1.715124, 4.537027, 4.482185], [1.715124, 4.537027, 12.671018], [1.715124, 4.537027, 20.859851], [4.483288, 3.995545, 3.790703], [4.483288, 3.995545, 11.979536], [4.483288, 3.995545, 20.168369], [5.148517, 0.008101, 6.141625], [5.148517, 0.008101, 14.330458], [3.215728, 2.595991, 6.141625], [3.215728, 2.595991, 14.330458], [3.215728, 2.595991, 22.519291], [-0.0, -0.0, 0.0], [-0.0, -0.0, 8.188833], [-0.0, -0.0, 16.377666], [2.826, 2.826, 8.188833], [2.826, 2.826, 16.377666], [-0.0, -0.0, 4.094416], [-0.0, -0.0, 12.283249], [-0.0, -0.0, 20.472082], [2.826, 2.826, 4.094416], [2.826, 2.826, 12.283249], [2.826, 2.826, 20.472082], [2.854123, 5.448938, 2.047208], [2.854123, 5.448938, 10.236041], [2.854123, 5.448938, 18.424874], [5.619787, 2.698117, 2.047208], [5.619787, 2.698117, 10.236041], [5.619787, 2.698117, 18.424874], [2.797877, 0.203062, 6.141625], [2.797877, 0.203062, 14.330458], [0.032213, 2.953883, 6.141625], [0.032213, 2.953883, 14.330458], [0.032213, 2.953883, 22.519291], [1.288212, 1.614977, 24.377138], [1.287155, 1.590159, 32.323354], [1.286098, 1.565341, 40.26957], [4.029306, 1.280875, 24.638826], [4.028249, 1.256057, 32.585042], [4.027192, 1.231239, 40.531258], [4.02957, 1.287079, 0.132981], [1.622166, 4.358717, 24.372864], [1.621109, 4.333899, 32.31908], [1.620052, 4.309081, 40.265296], [4.36326, 4.024614, 24.634552], [4.362203, 3.999796, 32.580768], [4.361146, 3.974978, 40.526984], [4.363524, 4.030818, 0.128707], [0.185561, -0.022822, 26.560932], [0.184504, -0.04764, 34.507148], [0.183447, 5.579542, 42.453364], [2.648058, 2.828186, 26.514027], [2.647001, 2.803368, 34.460243], [2.645944, 2.77855, 42.406459], [1.4335, 1.374784, 28.599766], [1.432443, 1.349966, 36.545982], [1.431386, 1.325148, 44.492198], [4.258639, 1.41756, 28.347338], [4.257582, 1.392742, 36.293554], [4.256525, 1.367924, 44.23977], [1.391776, 4.197213, 28.610568], [1.390719, 4.172395, 36.556784], [1.389662, 4.147577, 44.503], [4.216915, 4.23999, 28.35814], [4.215858, 4.215172, 36.304356], [4.214801, 4.190354, 44.250572], [5.465911, 0.010414, 22.450758], [5.464854, -0.014404, 30.396974], [5.463797, -0.039222, 38.34319], [5.46274, -0.06404, 46.289406], [3.002357, 2.786587, 30.443879], [3.0013, 2.761769, 38.390095], [3.000243, 2.736951, 46.336311], [-0.000264, -0.006204, 24.505845], [-0.001321, -0.031022, 32.452061], [-0.002378, -0.05584, 40.398277], [2.825736, 2.819796, 24.505845], [2.824679, 2.794978, 32.452061], [2.823622, 2.77016, 40.398277], [2.826, 2.826, -0.0], [-0.000792, -0.018613, 28.478953], [-0.001849, -0.043431, 36.425169], [-0.002906, -0.068249, 44.371385], [2.825208, 2.807387, 28.478953], [2.824151, 2.782569, 36.425169], [2.823094, 2.757751, 44.371385], [2.826358, -0.026147, 26.550276], [2.825301, -0.050965, 34.496492], [2.824244, 5.576217, 42.442708], [-0.000323, 2.813231, 26.552241], [-0.00138, 2.788413, 34.498457], [-0.002437, 2.763595, 42.444673], [2.825114, 0.013738, 22.461414], [2.824057, -0.01108, 30.40763], [2.823, -0.035898, 38.353846], [2.821943, -0.060716, 46.300062], [-0.001262, 2.801542, 30.405665], [-0.002319, 2.776724, 38.351881], [5.648624, 2.751906, 46.298097]]}, "structure_after_relaxing_A": {"symbols": ["O", "O", "O", "O", "O", "O", "O", "O", "O", "O", "O", "O", "O", "O", "O", "O", "O", "O", "O", "O", "O", "O", "O", "O", "O", "O", "O", "O", "O", "O", "O", "O", "O", "Hf", "Hf", "Hf", "Hf", "Hf", "Hf", "Hf", "Hf", "Hf", "Hf", "Hf", "Ca", "Ca", "Ca", "Pb", "Pb", "Pb", "Ca", "Ca", "Pb", "Pb", "Pb", "O", "O", "O", "O", "O", "O", "O", "O", "O", "O", "O", "O", "O", "O", "O", "O", "O", "O", "O", "O", "O", "O", "O", "O", "O", "O", "O", "O", "O", "O", "O", "O", "O", "O", "O", "O", "O", "O", "O", "Hf", "Hf", "Hf", "Ti", "Ti", "Ti", "Ti", "Ti", "Ti", "Ti", "Ti", "Ti", "Ti", "Pb", "Pb", "Pb", "Pb", "Pb", "Pb", "Pb", "Pb", "Pb", "Pb", "Pb", "Pb", "Pb"], "cell": [[5.652, 0.0, 0.0], [0.0, 5.652, 0.0], [-0.003435, -0.080658, 48.344493]], "positions": [[1.280637, 1.585798, 48.220734], [1.168712, 1.656455, 7.885119], [1.165678, 1.655389, 16.059324], [3.936876, 1.114973, 8.576602], [3.928878, 1.102882, 16.748557], [1.618383, 4.333495, 48.217324], [1.715124, 4.537027, 7.801064], [1.713503, 4.531982, 15.992502], [4.483288, 3.995545, 8.492546], [4.479197, 3.99513, 16.668008], [0.45997, 5.697339, 2.072811], [0.503483, -0.008101, 10.236041], [0.493943, 0.006204, 18.388032], [2.497499, 3.00367, 2.004875], [2.436272, 3.056009, 10.236041], [2.460934, 3.0272, 18.412313], [1.14702, 1.664866, 4.388881], [1.168712, 1.656455, 12.586963], [1.109663, 1.710695, 20.699052], [3.909265, 1.09433, 3.688409], [3.936876, 1.114973, 11.895481], [3.927071, 1.093474, 20.086784], [1.70314, 4.530817, 4.444889], [1.715124, 4.537027, 12.671018], [1.723531, 4.533088, 20.67174], [4.485946, 3.97761, 3.809425], [4.483288, 3.995545, 11.979536], [4.500194, 3.973173, 20.209528], [5.140414, 0.020072, 6.145268], [5.148517, 0.008101, 14.330458], [3.204315, 2.590401, 6.129361], [3.215728, 2.595991, 14.330458], [3.109128, 2.754862, 22.553094], [0.012173, -0.031826, 0.065728], [0.0, 0.0, 8.188833], [-0.008162, -0.001119, 16.353012], [2.826, 2.826, 8.188833], [2.830778, 2.817052, 16.36803], [-0.026155, 0.003929, 4.108258], [0.0, 0.0, 12.283249], [0.021596, -0.008698, 20.403339], [2.822809, 2.817177, 4.081639], [2.826, 2.826, 12.283249], [2.824042, 2.799883, 20.45802], [2.824665, 5.433599, 1.969103], [2.854123, 5.448938, 10.236041], [2.839312, 5.422529, 18.402367], [5.608772, 2.720747, 1.990428], [5.619787, 2.698117, 10.236041], [5.639324, 2.700176, 18.423046], [2.78543, 0.196804, 6.126166], [2.797877, 0.203062, 14.330458], [0.029102, 2.948828, 6.130046], [0.032213, 2.953883, 14.330458], [0.019236, 2.911667, 22.584156], [1.402118, 1.495778, 24.374671], [1.287155, 1.590159, 32.323354], [1.285002, 1.589512, 40.283578], [4.113184, 1.345226, 24.714276], [4.028249, 1.256057, 32.585042], [4.065352, 1.298318, 40.497347], [4.024374, 1.329968, 0.347763], [1.518735, 4.233648, 24.357934], [1.621109, 4.333899, 32.31908], [1.604174, 4.325621, 40.27271], [4.293518, 4.0888, 24.693577], [4.362203, 3.999796, 32.580768], [4.302342, 4.053082, 40.525], [4.288913, 4.147006, 0.28195], [0.169603, -0.151238, 26.586665], [0.184504, -0.04764, 34.507148], [0.169997, 5.726292, 42.471404], [2.641836, 2.721742, 26.546655], [2.647001, 2.803368, 34.460243], [2.644849, 2.880392, 42.41911], [1.409418, 1.323516, 28.609148], [1.432443, 1.349966, 36.545982], [1.397789, 1.485938, 44.500655], [4.229998, 1.312746, 28.370157], [4.257582, 1.392742, 36.293554], [4.254753, 1.438519, 44.284391], [1.401977, 4.140239, 28.625812], [1.390719, 4.172395, 36.556784], [1.431857, 4.295171, 44.511683], [4.241324, 4.129522, 28.384625], [4.215858, 4.215172, 36.304356], [4.249434, 4.25868, 44.287613], [5.360567, -0.045804, 22.482412], [5.459185, -0.126535, 30.402958], [5.463797, -0.039222, 38.34319], [5.494286, 0.089965, 46.33018], [3.007453, 2.697531, 30.461836], [3.0013, 2.761769, 38.390095], [3.014228, 2.865183, 46.36941], [0.005815, 0.048073, 24.525116], [-0.001321, -0.031022, 32.452061], [0.004785, -0.083346, 40.405786], [2.85197, 2.882955, 24.526409], [2.824679, 2.794978, 32.452061], [2.854325, 2.726868, 40.386993], [2.798619, 2.771367, 0.09319], [0.008796, 0.126639, 28.491905], [-0.001849, -0.043431, 36.425169], [-0.005801, -0.189445, 44.401376], [2.815515, 2.967334, 28.491669], [2.824151, 2.782569, 36.425169], [2.8727, 2.613439, 44.41292], [2.846718, 0.261185, 26.566051], [2.825301, -0.050965, 34.496492], [2.832141, 5.309832, 42.420736], [0.000823, 3.021586, 26.588399], [-0.00138, 2.788413, 34.498457], [0.121859, 2.567334, 42.443239], [2.83769, 0.089571, 22.548732], [2.838332, 0.196234, 30.43976], [2.823, -0.035898, 38.353846], [2.816803, -0.340224, 46.344373], [-0.02964, 2.973436, 30.435191], [-0.002319, 2.776724, 38.351881], [5.70132, 2.566647, 46.28756]]}}, "run_times": ["r²SCAN relaxation of a strained layer in the DFT code, 4 runs (20 atoms): 40 to 75 s each on 16 vCPUs (AMD EPYC).", "r²SCAN bands and permittivity of a strained layer in the DFT code, 2 runs (20 atoms): 93 to 133 s each on 16 vCPUs (AMD EPYC).", "r²SCAN, HSE06, dielectric-dependent hybrid and spin–orbit levels of a strained layer in the DFT code, 2 runs (20 atoms): 174 to 244 s each on 16 vCPUs (AMD EPYC).", "r²SCAN relaxation of the superlattice (120 atoms): 332 s on 16 vCPUs (AMD EPYC)."]}